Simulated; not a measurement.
{"formula": "Mg2TcGa3", "space_group": "R-3m", "property": "optical response and colour of a metal", "method": {"name": "r²SCAN", "program": "dft", "known_error": "In our tests on 21 metals, its reflectance near 633 nm missed the measured one by 4 percentage points in the median, but by 19 to 28 in copper, TiN and AuAl₂, and in an earlier test by 38 in VN."}, "notes": ["The spectrum is that of independent particles, without local fields or spin–orbit coupling. The free electrons' damping isn't calculated, but taken as 0.1 eV. The transitions between bands are smeared by 0.1 eV, and their lifetimes, which would smooth peaks and dips, are left out.", "A reflectance is a flat surface's at normal incidence, and the colour is that of its mirror reflection in daylight. They and ε are means over polarisations. The film is free-standing and has that mean ε, and the sunlight is AM1.5G. The sphere is far smaller than the wavelength, and a value for a range is a mean over photon energy. The dip is the lowest clear local minimum from 390 to 750 nm, and its place is only rough.", "These are the figures of the magnetic order that is given, and can change much with that order. The plasma energy and colour can be far off if the moments are false.", "The lowest plasmon is taken as the first energy at which ε₁ rises through zero with an ε₂ under 2, or under 5 if that zero is sharp. The strongest peak of energy loss can lie far higher. Over 8 eV ε₁ often grazes zero, so the plasmon can be many eV wide, and another zero could have counted. Its energy hasn't been tested against measurement."], "caution": "The crystal's structure or ground state is in some doubt; see the notes after the results.", "values": {"unscreened_plasma_energy_of_free_electrons_eV": 4.11, "least_unscreened_plasma_energy_over_polarisations_eV": 3.82, "polarisation_of_plasmon_and_onset": "along c", "lowest_plasmon_eV": 15.28, "interband_onset_eV": null, "reflectance_percent": {"450 nm": 46, "550 nm": 44, "633 nm": 45, "650 nm": 46}, "permittivity_at_633_nm": {"ε1": 6.8, "ε2": 17}, "dip_in_reflectance": {"wavelength_nm": 510, "reflectance_percent": 44}, "interband_ε2": {"0.5 eV": 35, "0.75 eV": 20, "1 eV": 18, "1.25 eV": 17, "1.5 eV": 17, "2 eV": 16, "3 eV": 20, "5 eV": 12}, "colour_CIELAB": {"L*": 72, "a*": 2, "b*": -2, "C*": 3}, "sunlight_absorbed_by_an_opaque_piece_percent": 50, "daylight_through_a_10_nm_film_percent": 27, "width_of_hyperbolic_range_eV": 0.0, "absorption_of_a_small_sphere_in_water_um2_per_um3": {"400 to 700 nm": 10, "700 to 1350 nm": 5.9}, "mean_interband_ε2_from_800_to_2500_nm": 20}, "structure": {"cell": {"a": 5.296, "c": 12.406}, "sites": [["Mg", "6c", 0, 0, 0.3678], ["Tc", "3a", 0, 0, 0], ["Ga", "9d", 0.5, 0, 0.5]], "relaxed_in": "r²SCAN", "starting_structure": "a calculated one from the Alexandria database"}, "ground_state": {"method": "r²SCAN", "program": "dft", "energy_above_hull_meV_per_atom": 19, "magnetic_order": "ferromagnetic", "kind_of_order_is_decided_in_this_method": false}, "notes_on_the_results": {"notes": ["The free electrons' plasma energy is 4.11 eV (3.8 across c and 4.6 along c). The plasmon is given for light polarised along c, where the crystal conducts best. That polarisation's ε₁ first rises through zero at 0.96 eV, but with an ε₂ of 14 that is too damped to count as a plasmon. The lowest zero that is sharp, or has little loss, is the plasmon at 15.28 eV.", "Up to 8 eV, the mean ε₂ of the transitions between bands has local peaks of 35 at 0.5 eV and 23 at 3.6 eV. For light polarised along c, the ε₂ of the transitions between bands is already over 1 at 0.3 eV, the lowest energy that is looked at, so no onset is given. A clear window, in which it stays under 1 just above the plasmon, is looked for only where the plasmon lies under 5 eV.", "At 633 nm, depending on the polarisation, it reflects 43% across c and 50% along c, a contrast of 7 points.", "The absorption of a small sphere of it in water has no strong, clear peak between 0.5 and 5 eV, but rises to 41 μm² per μm³ by 5 eV. The sphere's plasmon needs ε₁ near −3.5 and a small ε₂.", "From 3.06 eV to 3.72 eV, ε₁ is negative for one polarisation and positive for another, and that is the widest of several such stretches. But to count as hyperbolic it has to be larger in size than ε₂ in both, and no such range is 0.05 eV wide. Within that stretch it comes nearest at 3.56 eV, where ε is 5.9 + 26i across c and −3.2 + 17i along c.", "The remaining notes are on the crystal's structure and ground state.", "The crystal lies 19 meV per atom above another structure of this formula, one built by analogy with a form of Mg₂MnGa₃, in space group Cmcm.", "The magnetic order is undecided, since the lowest states are too close to rank with confidence. DFT often gives a metal weak moments that the real one lacks, so this one's may not be real."]}, "run_times": {"this_property": ["r²SCAN single point with independent-particle optics (6 atoms, 1,024 k-points, 74 bands, k·p interpolation between the k-points, spin-polarised): 3.6 min on 4 vCPUs (Intel Xeon)."]}}